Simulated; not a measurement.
{"formula": "Sr2CrO4", "space_group": "Cmce", "property": "magnetic ground state among collinear orders", "method": {"name": "r²SCAN+U (U = 1 eV on Cr)", "program": "dft", "known_error": "On oxides and halides with a U in our tests, it told rightly whether a magnet has a net moment or is an antiferromagnet in 158 of 184, missed measured ordered moments by 0.3 μB on average, and gave an order to 10 of 11 that really have none. Its competing phases and elements may have used any of our builds. Put on one zero, their energies agreed within 0.13 meV per atom in nine of ten, but about one magnetic run in fifty ended in another state."}, "notes": ["The moments are spins alone, and a site's is that within a sphere whose radius is about 0.4 of its atom's shortest bond.", "A label such as O2 counts that element's sites, in the structure's order.", "With a U, an order of the d orbitals can distort a crystal far more than it really does."], "caution": "Some of these results are doubtful; see the notes after them.", "values": {"magnetic_order": "antiferromagnetic", "kind_of_order_is_decided_in_this_method": true, "net_moment_μB_per_formula_unit": 0.0, "site_moments_μB": {"Cr": [1.64, -1.64], "O2": [0.03, -0.03]}, "list_of_orders_from_another_structure_or_filling": [{"order": "an order that has the ground state's share of opposed spins among its nearest pairs (spins opposed in all of the Cr–Cr pairs at 3.84 Å and half at 6.77 Å)", "energy_meV_per_magnetic_atom": -58}, {"order": "spins opposed in half of the Cr–Cr pairs at 3.84 Å and half at 6.77 Å", "energy_meV_per_magnetic_atom": -37}, {"order": "parallel spins", "energy_meV_per_magnetic_atom": 0}, {"order": "spins opposed in none of the Cr–Cr pairs at 3.84 Å and all at 6.77 Å", "energy_meV_per_magnetic_atom": 0.0}]}, "structure": {"cell": {"a": 12.428, "b": 5.414, "c": 5.414}, "sites": [["Sr", "8d", 0.3571, 0, 0], ["Cr", "4a", 0, 0, 0], ["O", "8d", 0.1556, 0, 0], ["O", "8f", 0, 0.2444, 0.2446]], "relaxed_in": "r²SCAN+U (U = 1 eV on Cr)", "starting_structure": "a calculated one from the Materials Project"}, "ground_state": {"method": "r²SCAN+U", "program": "dft", "energy_above_hull_meV_per_atom": 0}, "notes_on_the_results": {"notes": ["By their coarse meshes of k-points, the list's energies can be several meV off.", "The runs in the list of orders may have had another structure, spin state or filling of the orbitals than the ground state, so their energies needn't measure the coupling of its spins.", "The crystal's structure is within 0.1 Å of space group I4/mmm.", "The starting structure has space group I4/mmm with 7 atoms in the primitive cell.", "Spins are opposed in all of the Cr–Cr pairs at 3.83 Å and in none at 5.41 Å. The spins form alternating (010) layers, 2.7 Å apart. In the usual tetragonal axes of the undistorted crystal, they are (110) layers. The pairs that O bridges at over 140° are Cr–O–Cr at 3.83 Å (180°), all opposed.", "This is the lowest state found from nine collinear starts and from another calculation's result. The list's distances and energies, per Cr, are from rougher runs with fewer k-points, on the structure to which parallel spins first relaxed. With the two compared states relaxed and with the full k-points, this state lies 35 meV per Cr below parallel spins. The two may differ in their structure, moments or orbitals as well as their order, so that needn't be a coupling of the spins, and the lead may be smaller. The list leaves out the state without moments, which lies at +1305.", "Parallel spins end 92 meV per Cr lower from a later start than from an earlier one, which may come from another structure, other moments or another filling of the orbitals.", "The electrons with a U may settle in several states, and this is the lowest that a search found in this cell. The orbitals with a U have less symmetry than the starting structure, and the atoms were free to follow.", "In our tests on oxides of tetravalent or pentavalent Cr, so narrow a gap in r²SCAN with a U was typically a quarter of HSE06's. So it may be several times too narrow, though the only one that we could set against measurement was too wide.", "The search for the ground state also went on from the structure and moments of another calculation of this crystal, which had ended lower than its usual starts, and whose times aren't counted here. That calculation began from its own structure, in space group Cmce, which may have been a measured one."]}}